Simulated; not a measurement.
{"formula": "RbYbInTe3", "space_group": "Cmcm", "property": "plasma frequency and Fermi velocity", "method": {"name": "r²SCAN+rVV10", "program": "The DFT code and BoltzTraP2 26.3.1", "known_error": "In our tests on 28 metals, its plasma frequencies missed the measured ones by 13% in the median and were mostly too high, most of all in the magnets Fe and FeSn, at 1.7 and 2.6 times the measured."}, "notes": ["BoltzTraP2 interpolated the bands from 11832 irreducible k-points. The sums over the Fermi surface are at 300 K, without spin–orbit coupling. The plasma frequency is Drude's, unscreened. All electrons are taken to have one mean free path λ, which isn't calculated. Correlations that make electrons heavier are left out.", "r²SCAN+rVV10 puts ytterbium's filled 4f states too high, so the real crystal may be a semiconductor, with no Fermi surface.", "These are the figures of the magnetic order that is given, and can change much with that order.", "The remaining notes are on the crystal's structure and ground state.", "r²SCAN binds trivalent Yb too weakly, by about 0.6 eV for each Yb atom beyond its usual error, and divalent YbCl₂ by 0.4, in our tests against measurement."], "caution": "Some of these results are doubtful; see the notes after them.", "values": {"plasma_frequency_eV": 1.17, "rms_fermi_velocity_1e5_m_per_s": 1.71, "resistivity_times_mean_free_path_1e-16_ohm_m2": 121, "lowest_plasma_frequency_eV": 0.18, "highest_plasma_frequency_eV": 1.79, "resistivity_times_mean_free_path_along_best_axis_1e-16_ohm_m2": 52.0, "resistivity_times_mean_free_path_along_worst_axis_1e-16_ohm_m2": null, "spin_polarisation_of_current_percent": 15}, "structure": {"cell": {"a": 4.581, "b": 16.053, "c": 11.87}, "sites": [["Rb", "4c", 0, 0.2484, 0.25], ["Yb", "4a", 0, 0, 0], ["In", "4c", 0, 0.5371, 0.25], ["Te", "4c", 0, 0.9288, 0.25], ["Te", "8f", 0, 0.3691, 0.5546]], "relaxed_in": "r²SCAN+rVV10", "starting_structure": "a calculated one from the Open Quantum Materials Database"}, "ground_state": {"method": "r²SCAN+rVV10", "program": "dft", "energy_above_hull_meV_per_atom": 40, "magnetic_order": "ferromagnetic", "kind_of_order_is_decided_in_this_method": false}, "notes_on_the_results": {"notes": ["The plasma frequency is 1.79 eV along a, 0.92 along c and 0.18 along b, with a root mean square of 1.17.", "The resistivity times λ is 52.0 × 10⁻¹⁶ Ω m² along a, 197 along c and 2200 along b, with a harmonic mean of 121. A product of over 999 isn't given as a value, since it is only rough, and the k-mesh's noise can make it far too low.", "The mean plasma frequency is 0.89 eV for the majority spin and 0.76 eV for the minority spin, which add in squares. In these sums the two spins have 0.04 and 0.61 states per eV and atom, with root-mean-square velocities of 5.05 and 1.15 × 10⁵ m/s. With one relaxation time, the current's spin polarisation is 15%, in favour of the majority spin.", "A plasma frequency under 0.2 eV may be mostly the k-mesh's noise.", "The remaining notes are on the crystal's structure and ground state.", "The magnetic order is undecided, since no order with opposed spins was tried. DFT often gives a metal weak moments that the real one lacks, so this one's may not be real.", "r²SCAN puts ytterbium's filled 4f states too high, which often closes a gap, and then makes its magnetic order unreliable. In that functional the crystal's electrons nearly fill whole bands, so the real one may well be a semiconductor.", "Spin–orbit coupling takes the ground state's density of states at the Fermi level from 0.54 to 2.37 per eV per atom. So large a change may come from a sharp peak, and is then unreliable.", "Its moment on Yb probably comes from its 4f states lying too high, since divalent Yb has none."]}, "run_times": {"this_property": ["r²SCAN+rVV10 single point with band energies, 40 runs (12 atoms, 270 k-points, spin-polarised): from 37 s (bands at 42 k-points) to 3.6 min (bands at 621 k-points) on 16 vCPUs, summing to 77 min.", "BoltzTraP2, band interpolation and Boltzmann transport, 5 runs (12 atoms, 30 bands): from 6 s (42 irreducible k-points) to 18 s (1,571 irreducible k-points) on 4 vCPUs (AMD EPYC), summing to 45 s.", "BoltzTraP2, band interpolation and Boltzmann transport, 2 runs (12 atoms, 30 bands): 74 s (4,350 irreducible k-points) and 8.5 min (11,832 irreducible k-points) on 32 vCPUs.", "Together these used 26 vCPU-hours."]}}